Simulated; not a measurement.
{"formula": "Ca3Pt2Sn4", "space_group": "C2/m", "property": "Mössbauer parameters", "of": {"nucleus": "119Sn"}, "method": {"name": "r²SCAN", "program": "dft", "known_error": "In our tests its isomer shifts missed 27 measured ones by 0.12 mm/s on average, and its splittings were typically a quarter off, and too large for tin(II)."}, "notes": ["The parameters are for atoms at rest. Velocities are for the γ ray of 23.87 keV. The splitting has the sign of eQVzz, for the excited level's tabulated quadrupole moment Q of −132 mb (Stone, IAEA, INDC(NDS)-0833, 2021). A site's number counts its element's sites in the structure's order.", "The isomer shift is against CaSnO₃ or SnO₂, from the density at the nucleus by a straight line that is fitted to the measured shifts of 27 sites. How well it ranks similar crystals hasn't been tested.", "Spin–orbit coupling is left out, which can move the gradients at and beside Pt and Sn. In our tests it moved some heavy elements' by next to nothing, and Bi's in Bi₂Se₃ by over half."], "values": {"sites": {"Sn1": {"isomer_shift_mm_per_s": 1.88, "quadrupole_splitting_mm_per_s": 1.45, "Vzz_1e21_V_per_m2": -16.9, "asymmetry": 0.45, "Vzz_axis": "along b"}, "Sn2": {"isomer_shift_mm_per_s": 2.03, "quadrupole_splitting_mm_per_s": -1.21, "Vzz_1e21_V_per_m2": 13.6, "asymmetry": 0.66, "Vzz_axis": "along b"}}, "mean_isomer_shift_mm_per_s": 1.95}, "structure": {"cell": {"a": 11.034, "b": 4.752, "c": 9.063, "beta": 107.72}, "sites": [["Ca", "2a", 0, 0, 0], ["Ca", "4i", 0.3745, 0, 0.3133], ["Pt", "4i", 0.3389, 0, 0.669], ["Sn", "4i", 0.1105, 0, 0.4238], ["Sn", "4i", 0.2873, 0, 0.9305]], "relaxed_in": "r²SCAN", "starting_structure": "a calculated one from the Alexandria database"}, "ground_state": {"method": "r²SCAN", "program": "dft", "energy_above_hull_meV_per_atom": 46, "magnetic_order": "none"}, "notes_on_the_results": {"notes": ["By Löwdin's projections, Sn1's valence shell holds 1.46 s and 2.92 p electrons, of which the p orbital along the axis of Vzz holds 1.07 electrons, and the two across it 0.93 each on average; Sn2's valence shell holds 1.43 s and 3.02 p electrons, of which the p orbital along the axis of Vzz holds 0.86 electrons, and the two across it 1.08 each on average. These counts move charge from anions to cations, so they compare only between sites with like neighbours, and to about 0.03 electron. In our tests such counts followed large changes of a gradient, but not always those of about 10%. In a few test crystals an s electron was worth about +3.6 mm/s of shift, and a p electron −0.4."]}, "run_times": {"this_property": ["r²SCAN single point with electric field gradients, 2 runs (9 atoms): 20 s (972 k-points) and 32 s (1,920 k-points) on 16 vCPUs (AMD EPYC).", "r²SCAN single point (9 atoms, 450 k-points): 12 s on 16 vCPUs (AMD EPYC).", "Together these used 17 vCPU-minutes."]}}